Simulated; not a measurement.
{"fragment": "H2O", "formula": "H2O", "face": "Cu(111)", "about": "Part of a network of reactions for the thermal atomic layer deposition of Cu on itself. The slab was cut from the crystal at rev-vdW-DF2's lattice (a = 3.608 Å), and is 6.2 Å thick, with its lowest 50% of atoms held. In rev-vdW-DF2's tests of this slab with Cl, CO and an adatom, a finer k-mesh than the energies' moved an energy of adsorption by up to 0.02 eV (1.4%), a wider cell (where the site was the same) by 0.03 eV (2.2%), and more held layers by 0.04 eV (3.0%), where the percentages are of those energies' mean size.", "method": "Plane-wave PAW DFT. rev-vdW-DF2 made the structures and vibrations, from starts that learned potentials proposed, and r²SCAN+rVV10, optB88-vdW and RPBE are single points on those structures. optB88-vdW is close kin to rev-vdW-DF2, so their agreement shows little, and RPBE has no dispersion, so it binds large fragments too weakly. A star marks what is adsorbed. Each fragment is alone in its cell on a clean face, where a film that grows is crowded and rough. Energies are electronic, with no zero-point energy unless they say so. The slab is Cu64, with its lowest 32 atoms held, in a cell of 0.90 nm² by 22.5 Å, with a dipole correction. Its k-mesh is 2×2 shifted for structures and 4×4 shifted for energies, which are extrapolated from a Gaussian smearing of 0.2 eV. Each energy had a search for lower electronic states. rev-vdW-DF2's also tested for a magnet, and the other methods have spin only where it found one. Free molecules and solids were relaxed in rev-vdW-DF2 too, in cells and meshes of their own, and each method has one cutoff for them and the slab. Atoms count as bonded within 1.22 times the sum of their covalent radii plus 0.1 Å, and hollows of different stacking aren't told apart. Wavenumbers are with the slab held still, so by the reduced mass the stretch of a bond to one of its atoms is too low, by up to about half where that atom is much the lighter.", "search": "The learned potential PET-MAD relaxed 32 starts, which were made by docking it at random sites. It then tried 16 changes to the lowest. Another learned potential relaxed 96 more starts. DFT relaxed 2 of the proposed structures.", "known_errors": ["Against 9 binding energies of H, O and small molecules on Ru, Rh and Ir, derived from measurements, the mean absolute error was 0.33 eV (29% of the mean size) in rev-vdW-DF2, 0.49 (43%) in r²SCAN+rVV10, 0.33 (29%) in optB88-vdW and 0.29 (25%) in RPBE. In rev-vdW-DF2, all of them were too strong. RPBE's error is mostly that of NH₃ and two alkanes, which it binds too weakly or not at all. In rev-vdW-DF2, 7 differences between them of over 0.2 eV (0.61 on average) were 25% off, and 100% had the right sign. So rev-vdW-DF2 missed our pass mark (0.2 eV and 25%, with differences under 50% off and 85% right in sign). Trends between faces are barely tested. No measured case had a halogen, a precursor or a large ligand, or was on Mo or a compound.", "A random 75 early fragments were searched again, about three times as hard and from another seed. In rev-vdW-DF2 that found a state over 0.1 eV lower (3% of a mean formation energy) in 6 of them, by at most 0.8 eV. The larger ones among them had had about 50 to 65 starts on PET-MAD, where later ones have 112."], "adsorption_energy_eV": {"reaction": "H2O(g) → H2O*", "rev-vdW-DF2": -0.31, "r²SCAN+rVV10": -0.44, "optB88-vdW": -0.32, "RPBE": 0.04, "range": "0.48 eV, 173% of their mean size (0.13 eV without RPBE)", "signs": "differ, but only by RPBE's"}, "desorption": {"about": "Whole, by detailed balance with an ideal gas, assuming that every collision sticks with no barrier, on 15 sites a nm². It may react sooner. The adsorbate's atoms vibrate harmonically on a rigid slab, with imaginary modes and those under 50 cm⁻¹ raised to that, which understates the entropy of what is loosely bound.", "°C": [200, 300, 400], "rev-vdW-DF2_zero_point_change_on_adsorbing_eV": 0.06, "free_energy_of_adsorption_at_10_Pa_eV": {"rev-vdW-DF2": [0.7, 0.89, 1.08], "r²SCAN+rVV10": [0.56, 0.75, 0.94], "optB88-vdW": [0.68, 0.87, 1.06]}, "log10_rate_constant_per_s": {"rev-vdW-DF2": [11.7, 12.1, 12.3], "r²SCAN+rVV10": [10.2, 10.8, 11.3], "optB88-vdW": [11.5, 11.9, 12.2], "range": [1.5, 1.3, 1.0]}, "unbound_at_this_structure_or_too_weakly_bound_for_a_rate_in": ["RPBE"]}, "in_rev-vdW-DF2": {"bonded": "no bond to the slab", "bonds_to_the_slab_Å": "none, and the nearest contact is 2.28 Å", "own_bonds_Å": {"O1–H2": 0.98, "O1–H3": 0.98}, "bader_charge_e": 0.01, "bader_charges_e": {"O1": -1.1, "H2": 0.56, "H3": 0.56}, "work_function_eV": {"clean": 5.02, "with_it": 4.52}, "largest_move_of_a_slab_atom_Å": 0.09, "wavenumbers_cm-1": "62 68 80 158 398 415 1563 3575 3679", "structure_Å": "O1 0.00 0.00 2.37; H2 0.02 0.95 2.58; H3 -0.91 -0.29 2.58"}, "run_times": ["a search for a fragment's poses with the learned potential PET-MAD (67 atoms): 87 s on 16 vCPUs (AMD EPYC).", "relaxations with a learned potential, and not DFT (67 atoms): 4 s on one shared H100.", "rev-vdW-DF2 relaxation of a slab, 3 runs (64 to 67 atoms): 33 to 214 s each on 16 vCPUs (AMD EPYC, Intel Xeon).", "rev-vdW-DF2 single point on a slab, with a search for lower electronic states, 3 runs (64 to 67 atoms): 61 to 339 s each on 16 vCPUs (AMD EPYC, Intel Xeon).", "r²SCAN+rVV10 single point on a slab, with a search for lower electronic states, 2 runs (64 to 67 atoms): 156 to 303 s each on 16 vCPUs (AMD EPYC, Intel Xeon).", "optB88-vdW single point on a slab, with a search for lower electronic states, 2 runs (64 to 67 atoms): 51 to 145 s each on 16 vCPUs (AMD EPYC, Intel Xeon).", "RPBE single point on a slab, with a search for lower electronic states, 2 runs (64 to 67 atoms): 42 to 76 s each on 16 vCPUs (AMD EPYC, Intel Xeon).", "rev-vdW-DF2 force constants of an adsorbate by finite differences in the DFT code (67 atoms): 225 s on 16 vCPUs (AMD EPYC)."]}